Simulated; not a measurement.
{"formula": "CaMn2B6", "space_group": "Immm", "property": "plasma frequency and Fermi velocity", "method": {"name": "r²SCAN", "program": "The DFT code and BoltzTraP2 26.3.1", "known_error": "In our tests on 28 metals, its plasma frequencies missed the measured ones by 13% in the median and were mostly too high, most of all in the magnets Fe and FeSn, at 1.7 and 2.6 times the measured."}, "notes": ["BoltzTraP2 interpolated the bands from 550 irreducible k-points. The sums over the Fermi surface are at 300 K, without spin–orbit coupling. The plasma frequency is Drude's, unscreened. All electrons are taken to have one mean free path λ, which isn't calculated. Correlations that make electrons heavier are left out.", "These are the figures of the magnetic order that is given, and can change much with that order.", "The remaining notes are on the crystal's structure and ground state.", "r²SCAN can give a metal moments that are too large, or that the real one lacks, and can choose the wrong order."], "values": {"plasma_frequency_eV": 2.88, "rms_fermi_velocity_1e5_m_per_s": 3.6, "resistivity_times_mean_free_path_1e-16_ohm_m2": 22.6, "lowest_plasma_frequency_eV": 2.37, "highest_plasma_frequency_eV": 3.68, "resistivity_times_mean_free_path_along_best_axis_1e-16_ohm_m2": 13.9, "resistivity_times_mean_free_path_along_worst_axis_1e-16_ohm_m2": 34.5}, "structure": {"cell": {"a": 3.066, "b": 6.56, "c": 8.244}, "sites": [["Ca", "2a", 0, 0, 0], ["Mn", "4j", 0.5, 0, 0.3417], ["B", "4h", 0, 0.1368, 0.5], ["B", "8l", 0, 0.2327, 0.3024]], "relaxed_in": "r²SCAN", "starting_structure": "a calculated one from the Open Quantum Materials Database"}, "ground_state": {"method": "r²SCAN", "program": "dft", "energy_above_hull_meV_per_atom": 11, "magnetic_order": "antiferromagnetic"}, "notes_on_the_results": {"notes": ["The plasma frequency is 3.68 eV along a, 2.38 along c and 2.37 along b, with a root mean square of 2.88. On their own k-mesh, these sums have 0.22 states per eV and atom at the Fermi level.", "The resistivity times λ is 13.9 × 10⁻¹⁶ Ω m² along a, 31.5 along b and 34.5 along c, with a harmonic mean of 22.6."]}, "run_times": {"this_property": ["r²SCAN single point with band energies, 5 runs (18 atoms, 540 k-points, spin-polarised): from 19 s (bands at 90 k-points) to 28 s (bands at 550 k-points) on 16 vCPUs (AMD EPYC), summing to 2.1 min.", "BoltzTraP2, band interpolation and Boltzmann transport, 3 runs (18 atoms, 12 bands): from 4 s (90 irreducible k-points) to 6 s (550 irreducible k-points) on 4 vCPUs (AMD EPYC), summing to 14 s.", "Together these used 34 vCPU-minutes."]}}